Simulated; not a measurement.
{"formula": "SrGe2O5", "space_group": "Cmce", "property": "spin–orbit splittings at the band edges", "method": {"name": "r²SCAN with spin–orbit coupling", "program": "dft", "known_error": "In our tests on 11 semiconductors with no atom heavier than tellurium, r²SCAN's split-off energies were typically 5% under the measured ones (in Carrier and Wei, arXiv:cond-mat/0403409), while its gaps are usually too narrow, and its spin splittings have had only one test against measurement (Sakano et al., arXiv:1205.3005)."}, "notes": ["The bands, and so the gap, were made self-consistent with spin–orbit coupling, with no atom moved.", "The crystal has an inversion, which with time reversal keeps every level twofold, so no band's spins are split.", "The remaining notes are on the crystal's structure and ground state.", "The gap in r²SCAN is typically 20 to 30% too narrow, by our tests."], "values": {"r²SCAN_gap_without_the_coupling_eV": 2.97, "r²SCAN_gap_with_the_coupling_eV": 2.97, "valence_top_at": "Γ", "conduction_bottom_at": "Γ", "valence_spin_splitting_meV": 0, "valence_spin_splitting_coefficient_α_eV_Å": 0, "conduction_spin_splitting_meV": 0, "conduction_spin_splitting_coefficient_α_eV_Å": 0}, "structure": {"cell": {"a": 5.463, "b": 9.726, "c": 13.768}, "sites": [["Sr", "8f", 0, 0.162, 0.0833], ["Ge", "8f", 0, 0.0052, 0.6365], ["Ge", "8f", 0, 0.1735, 0.8214], ["O", "8e", 0.25, 0.2501, 0.25], ["O", "8f", 0, 0.0046, 0.7623], ["O", "8f", 0, 0.1672, 0.4059], ["O", "16g", 0.2419, 0.0935, 0.9126]], "relaxed_in": "r²SCAN", "starting_structure": "a calculated one from the Open Quantum Materials Database"}, "ground_state": {"method": "r²SCAN", "program": "dft", "energy_above_hull_meV_per_atom": 19, "magnetic_order": "none"}, "notes_on_the_results": {"notes": ["Without the coupling, neither edge is a threefold level that lies clear of the other bands, so no split-off energy is given.", "The remaining notes are on the crystal's structure and ground state.", "Another structure of this formula, one built by analogy in space group P-1, lies 9 meV per atom below the crystal."]}, "run_times": {"this_property": ["r²SCAN+SOC single point with band energies (32 atoms, 30 k-points, with a search for the band edges over many further k-points): 70 s on 16 vCPUs (AMD EPYC)."]}}